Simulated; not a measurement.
{"step": "CH3C(C)CH3* → CH3C(C)CH2* + H*", "face": "γ-TiAl(110)", "about": "Part of a network of reactions for the thermal atomic layer deposition of TiAl on itself. The slab was cut from the crystal at rev-vdW-DF2's lattice (a = 2.808, c = 4.064 Å), and is 8.4 Å thick, with its lowest 57% of atoms held and Al outermost. Its indices are those of the usual four-atom cell, whose a is √2 times that one. In rev-vdW-DF2 it had the lowest surface energy, by only 1 to 3%, of 8 endings of 5 low-index faces that aren't polar, each in its smallest cell, at chemical potentials midway between those of the film's equilibria with its two neighbouring solids. In rev-vdW-DF2's tests of this slab with Cl, CO and an adatom, a finer k-mesh than the energies' moved an energy of adsorption by up to 0.02 eV (1.3%), a wider cell (where the site was the same) by 0.02 eV (1.4%), and more held layers by 0.09 eV (6.0%), where the percentages are of those energies' mean size. The film is taken to be this form of the crystal, though it may grow in another, or be amorphous. The clean slab has no moment in rev-vdW-DF2, but r²SCAN+rVV10 has a magnetic state that is 5 meV an atom lower, which isn't used.", "method": "Plane-wave PAW DFT in our DFT code. rev-vdW-DF2 made the structures and vibrations, from starts that learned potentials proposed, and r²SCAN+rVV10, optB88-vdW and RPBE are single points on those structures. optB88-vdW is close kin to rev-vdW-DF2, so their agreement shows little, and RPBE has no dispersion, so it binds large fragments too weakly. A star marks what is adsorbed. Each fragment is alone in its cell on a clean face, where a film that grows is crowded and rough. Energies are electronic, with no zero-point energy unless they say so. The slab is Al48Ti36, with its lowest 48 atoms held, in a cell of 1.37 nm² by 25 Å, with a dipole correction. Its k-mesh is 2×2 shifted for structures and 3×3 for energies, which are extrapolated from a Gaussian smearing of 0.2 eV. Each energy had a search for lower electronic states. rev-vdW-DF2's also tested for a magnet, and the other methods have spin only where it found one. Wavenumbers are with the slab held still, so by the reduced mass the stretch of a bond to one of its atoms is too low, by up to about half where that atom is much the lighter. Reactants and products are each at their lowest found, and apart, from runs that aren't among those timed here. Atoms count as bonded within 1.22 times the sum of their covalent radii plus 0.1 Å, and hollows of different stacking aren't told apart.", "search": "The learned potential PET-MAD began 18 scans and 40 guesses with the bonds half made, and refined the lowest, which it also tried at 24 other places. Another learned potential climbed from 32 copies of the lowest tops. DFT tried 4 of the lowest paths, and a lower one may exist. Moves between sites and conformers are taken to be faster than the step. One calculator jumped between all these structures, which is the likely cause of any warning on its trajectory's energy.", "known_errors": ["Against 15 barriers of small molecules on Ru, Rh, Ir and NiAl, derived from measurements (three are those of functionals that match molecular beams, one of them RPBE), the mean absolute error was 0.41 eV (46% of the mean size) in rev-vdW-DF2, 0.50 (55%) in r²SCAN+rVV10, 0.35 (39%) in optB88-vdW and 0.16 (18%) in RPBE. On average rev-vdW-DF2 put the 7 from the gas 0.56 eV (77%) too low, the 5 splittings on the surface 0.29 eV (31%) too low and the 3 recombinations 0.28 eV (22%) too high. In rev-vdW-DF2, 29 differences between them of over 0.2 eV (0.87 on average) were 58% off, and 86% had the right sign. So rev-vdW-DF2 missed our pass mark (0.2 eV and 25%, with differences under 50% off and 85% right in sign). RPBE met it. Trends between faces are barely tested. No measured case had a halogen, a precursor or a large ligand, or was on Mo or a silicide.", "A random 162 steps were searched again on PET-MAD alone, about three times as hard and from another seed. In rev-vdW-DF2 its top was over 0.1 eV lower (about 14% of a typical barrier) in 24, and that much higher in 11. Only 10 of the lower ones were converged saddles that lead to the products, and those were at most 0.5 eV lower.", "As a test of the program alone, VASP made r²SCAN+rVV10 single points on the same structures for 1099 steps of smaller fragments without spin. Its barriers differed from our DFT code's by a mean 0.004 eV (0.6% of their mean size), and by at most 0.03."], "outcome": "The top is a saddle that was converged on DFT's forces, with a negative curvature along its mode. DFT relaxations from its two sides gave the structures before and after it. Those could stop at 0.05 eV/Å, so either may be a shelf and no true minimum.", "top_above_the_reactants_eV": {"rev-vdW-DF2": 1.14, "r²SCAN+rVV10": 1.23, "optB88-vdW": 1.13, "RPBE": 1.19, "range": "0.10 eV, 9% of their mean size (0.10 eV without RPBE)"}, "reaction_energy_eV": {"rev-vdW-DF2": -0.12, "r²SCAN+rVV10": -0.17, "optB88-vdW": -0.13, "RPBE": -0.05, "range": "0.12 eV, 102% of their mean size (0.05 eV without RPBE)", "signs": "agree"}, "rates": {"about": "By transition-state theory, at kT/h over the highest in free energy of the top and the two sides, with no tunnelling, diffusion or count of equivalent paths. Where two fragments meet, a constant is per site, and is to be multiplied by both coverages. The adsorbate's atoms vibrate harmonically on a rigid slab, with imaginary modes and those under 50 cm⁻¹ raised to that, which understates the entropy of what is loosely bound.", "°C": [200, 300, 400], "forward": {"rev-vdW-DF2_zero_point_change_to_the_top_eV": -0.16, "rev-vdW-DF2_prefactor_over_the_top_at_300_°C_per_s": "5.7e+12", "log10_rate_constant_per_s": {"rev-vdW-DF2": [2.3, 4.2, 5.5], "r²SCAN+rVV10": [1.4, 3.4, 4.9], "optB88-vdW": [2.4, 4.2, 5.5], "RPBE": [1.7, 3.7, 5.1], "range": [1.0, 0.8, 0.6], "range_without_RPBE": [1.0, 0.8, 0.6]}}, "backward": {"rev-vdW-DF2_zero_point_change_to_the_top_eV": -0.05, "rev-vdW-DF2_prefactor_over_the_top_at_300_°C_per_s": "1.2e+13", "log10_rate_constant_per_s": {"rev-vdW-DF2": [0.0, 2.4, 4.0], "r²SCAN+rVV10": [-1.3, 1.2, 3.0], "optB88-vdW": [0.1, 2.4, 4.0], "RPBE": [0.2, 2.5, 4.1], "range": [1.5, 1.3, 1.1], "range_without_RPBE": [1.4, 1.2, 1.0]}}}, "in_rev-vdW-DF2": {"apart": {"CH3C(C)CH3*": "C to 2 Al and 2 Ti; C to 1 Al", "CH3C(C)CH2*": "C to 2 Al and 2 Ti; C to 1 Al (×2)", "H*": "H to 1 Al and 2 Ti"}, "along_the_path": {"before": {"eV_against_the_top_on_the_structures_mesh": -1.14, "parting_C3–H5_Å": 1.1, "bonded": "C to 2 Al and 2 Ti; C to 1 Al"}, "top": {"eV_against_the_top_on_the_structures_mesh": 0.0, "parting_C3–H5_Å": 1.75, "bonded": "C to 2 Al and 2 Ti; H to 1 Al"}, "after": {"eV_against_the_top_on_the_structures_mesh": -0.43, "parting_C3–H5_Å": 4.1, "bonded": "C to 2 Al and 2 Ti; C to 1 Al (×2); H to 1 Al"}}, "at_the_top": {"bonds_to_the_slab_Å": {"C1–Al(s)": [2.09, 2.1], "C1–Ti(s)": [2.11, 2.23], "H5–Al(s)": [1.75]}, "own_bonds_Å": {"C1–C2": 1.46, "C2–C3": 1.39, "C2–C7": 1.51}, "bader_charge_e": -2.27, "bader_charges_e": {"C1": -1.7, "C2": -0.07, "C3": -0.06, "C7": 0.02}, "work_function_eV": {"clean": 4.29, "with_it": 4.13}, "d_band_centre_of_the_bonded_atoms_when_clean_eV": 1.13, "largest_move_of_a_slab_atom_Å": 0.18, "wavenumbers_cm-1": "815i 84 97 122 158 216 252 380 442 470 542 666 745 841 933 969 995 1011 1099 1220 1325 1351 1408 1416 1465 2881 2934 2985 3015 3088", "structure_Å": "C1 0.00 0.00 0.38; C2 -0.07 0.10 1.84; C3 -0.08 1.36 2.43; H4 0.41 2.21 1.93; H5 -1.47 2.14 1.72; H6 -0.22 1.46 3.51; C7 -0.31 -1.12 2.70; H8 0.46 -1.88 2.51; H9 -1.28 -1.61 2.46; H10 -0.31 -0.86 3.77; Ti(s) 0.02 1.25 -1.32; Ti(s) 0.05 -1.50 -1.28; Al(s) -2.05 -0.15 0.00; Al(s) 2.07 -0.09 0.08; Al(s) -2.05 2.72 0.17"}}, "run_times": ["a search for a fragment's poses with the learned potential PET-MAD (94 atoms): 654 s on 16 vCPUs (Intel Xeon).", "a search for a step's saddles with the learned potential PET-MAD (94 atoms): 766 s on 16 vCPUs (AMD EPYC).", "rev-vdW-DF2 search for a saddle and its ends in our DFT code, with the learned potential PET-MAD choosing the steps, 2 runs (94 atoms): 655 to 865 s each on 16 vCPUs (AMD EPYC, Intel Xeon).", "rev-vdW-DF2 relaxation of a slab in our DFT code (84 atoms): 24 s on 16 vCPUs (AMD EPYC).", "rev-vdW-DF2 single point on a slab in our DFT code, with a search for lower electronic states, 3 runs (84 to 94 atoms): 22 to 275 s each on 16 vCPUs (AMD EPYC).", "r²SCAN+rVV10 single point on a slab in our DFT code, with a search for lower electronic states, 2 runs (84 to 94 atoms): 85 to 369 s each on 16 vCPUs (AMD EPYC, Intel Xeon).", "optB88-vdW single point on a slab in our DFT code, with a search for lower electronic states, 2 runs (84 to 94 atoms): 35 to 99 s each on 16 vCPUs (AMD EPYC).", "RPBE single point on a slab in our DFT code, with a search for lower electronic states, 2 runs (84 to 94 atoms): 26 to 154 s each on 16 vCPUs (AMD EPYC, Intel Xeon).", "searches for saddles and their ends with a learned potential, and not DFT (94 atoms): 24 s on one shared H100.", "rev-vdW-DF2 force constants of an adsorbate by finite differences in our DFT code, 2 runs (94 atoms): 680 to 1,722 s each on 16 vCPUs (Intel Xeon)."]}